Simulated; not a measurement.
{"formula": "Ni12SnB5", "space_group": "Immm", "property": "relaxed structure and formation energy", "method": {"name": "r²SCAN", "program": "dft", "known_error": "On alloys and other crystals with few anions or none in our tests, it missed measured formation enthalpies by 0.05 eV per atom and volumes by 1.5% on average. Its competing phases and elements may have used any of our builds. Put on one zero, their energies agreed within 0.13 meV per atom in nine of ten, but about one magnetic run in fifty ended in another state."}, "notes": ["A learned potential took the relaxation's first steps, and DFT finished it. No distortion of lower symmetry was looked for, except any that an order of spins or orbitals brings, so the crystal may be unstable against one.", "The values with spin–orbit coupling rest on a further run, with no atom moved. All the others leave it out.", "The hull is built from a list of measured and predicted phases of these elements, in the same method. Most of those were relaxed by a learned potential and then loosely by DFT, which in a few left the potential's cell as it was.", "In our tests the cohesive energies of 22 transition metals missed by 0.4 eV per atom on average, and a compound carries its elements' errors in proportion.", "The states at the Fermi level are averaged over about 0.1 eV.", "A label such as Ni1 counts that element's sites, in the structure's order.", "Our list of phases has no other structure of this formula, so none was compared.", "r²SCAN puts grey tin, the reference for Sn, about 0.1 eV per atom too far below white tin, the metal (against the real difference in Mehl et al., arXiv:2010.07168). So a metal's formation energy can be about 0.1 eV too high for each Sn atom, as our fit to measured intermetallics also finds, with a wide scatter. That changes its energy above the hull only where elemental Sn is a competing phase."], "structure": {"cell": {"a": 6.72, "b": 6.748, "c": 7.616}, "sites": [["Ni", "8l", 0, 0.1852, 0.2839], ["Ni", "8m", 0.3186, 0, 0.18], ["Ni", "8n", 0.2185, 0.3211, 0], ["Sn", "2a", 0, 0, 0], ["B", "2c", 0.5, 0.5, 0], ["B", "4h", 0, 0.3549, 0.5], ["B", "4j", 0.5, 0, 0.3841]], "relaxed_in": "r²SCAN", "before_relaxation": {"source": "a calculated one from the Alexandria database", "space_group": "Immm", "cell": {"a": 6.799, "b": 6.827, "c": 7.67}, "sites": [["Ni", "8l", 0, 0.1851, 0.285], ["Ni", "8m", 0.3186, 0, 0.1808], ["Ni", "8n", 0.2185, 0.321, 0], ["Sn", "2a", 0, 0, 0], ["B", "2c", 0.5, 0.5, 0], ["B", "4h", 0, 0.3566, 0.5], ["B", "4j", 0.5, 0, 0.3853]]}}, "values": {"formation_energy_eV_per_atom": -0.19, "energy_above_hull_meV_per_atom": 87, "cohesive_energy_eV_per_atom": 5.19, "band_gap_eV": 0.0, "states_at_fermi_level_per_eV_per_atom": 0.52, "unenhanced_sommerfeld_coefficient_mJ_per_K2_per_mol_of_atoms": 1.23, "density_g_per_cm3": 8.43, "volume_Å3_per_atom": 9.59, "magnetic_order": "none", "formation_energy_with_spin_orbit_eV_per_atom": -0.19, "band_gap_with_spin_orbit_eV": 0.0, "states_at_fermi_level_with_spin_orbit_per_eV_per_atom": 0.52, "dimensions_of_bonding": 3, "is_polar": false, "nearest_neighbours_Å": {"B–B": 1.77, "Ni–B": 1.97, "Ni–Sn": 2.5}, "neighbours": {"Ni1": "3 B (1 at 2.01, 1 at 2.07 and 1 at 2.48 Å, the nearest two 72° apart), 9 Ni at 2.46 to 2.77 Å and 1 Sn at 2.50 Å", "Ni2": "3 B (1 at 1.97 and 2 at 2.08 Å), 10 Ni at 2.44 to 2.74 Å and 1 Sn at 2.54 Å", "Ni3": "4 B (2 at 2.10, 1 at 2.23 and 1 at 2.24 Å), 9 Ni at 2.41 to 2.77 Å and 1 Sn at 2.62 Å", "Sn": "12 Ni (4 at 2.50, 4 at 2.54 and 4 at 2.62 Å) [icosahedron]", "B1": "8 Ni (4 at 2.07 and 4 at 2.24 Å) and 2 B at 2.40 Å", "B2": "2 B at 1.96 and 2.40 Å and 8 Ni (2 at 2.01, 4 at 2.08 and 2 at 2.23 Å)", "B3": "1 B at 1.77 Å and 8 Ni (2 at 1.97, 4 at 2.10 and 2 at 2.48 Å)"}, "lowest_mixture_of_other_formulas": [{"formula": "Ni2B", "space_group": "I4/mcm", "share_of_atoms": 0.712, "formation_energy_eV_per_atom": -0.288, "structure_is_from": "the Materials Project"}, {"formula": "Ni21Sn2B6", "space_group": "Fm-3m", "share_of_atoms": 0.195, "formation_energy_eV_per_atom": -0.261, "structure_is_from": "the Materials Project"}, {"formula": "Ni6Sn5", "space_group": "C2/c", "share_of_atoms": 0.093, "formation_energy_eV_per_atom": -0.226, "structure_is_from": "our own calculations"}], "energy_above_that_mixture_meV_per_atom": 87}, "notes_on_the_results": {"notes": ["The formation energy is relative to ferromagnetic fcc Ni, grey Sn and α-rhombohedral B.", "No lower state came from starting with parallel or opposed spins."]}, "run_times": {"relaxation_and_ground_state": ["The learned potential PET-OMat, first guess at the structure, which DFT may not use (18 atoms): 10 s on 4 vCPUs (AMD EPYC).", "r²SCAN single point, 2 runs (18 atoms): 10 s (192 k-points, light settings) and 52 s (4×4×4 k-mesh, spin-polarised) on 4 vCPUs (Intel Xeon).", "r²SCAN single point, 10 runs: from 5 s to 35 s (both of those: 18 atoms, 192 k-points, spin-polarised, light settings) on 16 vCPUs, summing to 2.8 min.", "r²SCAN relaxation (18 atoms, 6×6×6 k-mesh, 5 steps): 20 s on 16 vCPUs (Intel Xeon).", "r²SCAN single point with band energies (18 atoms, 256 k-points, bands at 244 k-points): 11 s on 16 vCPUs (AMD EPYC).", "r²SCAN single point with density of states (18 atoms, 108 k-points, 864-point k-mesh for the density of states): 18 s on 16 vCPUs (Intel Xeon).", "r²SCAN+SOC single point with density of states (18 atoms, 108 k-points, 864-point k-mesh for the density of states): 74 s on 16 vCPUs (Intel Xeon).", "Together these used 82 vCPU-minutes."]}}